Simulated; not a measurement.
{"formula": "SiP2", "space_group": "Pbam", "property": "point defect", "of": {"defect": "As on P's site", "site": ["P", "4h", 0.1109, 0.6145, 0.5]}, "method": {"name": "r²SCAN+rVV10 supercell at one k-point, searched from several starting structures in PBEsol, corrected for its size, and set against HSE06's band edges", "program": "VASP 6.6.1, with our DFT code for the band edges and the permittivity, and pydefect 0.10.1 for the correction", "known_error": "This sort of defect wasn't checked systematically, but donors' levels deeper than 0.1 eV were 0.4 eV from measured ones on average, and anion vacancies' 0.6 eV; formation energies were 0.5 eV off for Schottky and Frenkel pairs, nearly all in halides, and a like calculation of neutral oxygen vacancies was 0.8 eV off."}, "notes": ["Charges from +2 to −2 were calculated, in a supercell of 72 atoms whose images lie 9.9 Å apart. There, at one mean-value k-point, away from Γ, VASP relaxed 15 defect structures with PBEsol, and then, with r²SCAN+rVV10, the best at each charge that the defect held. A relaxation stops, often at its first step in the second functional, once it is predicted to gain under 4 meV more in the first or 8 meV in the second, and that gain is counted. One that runs out of steps may have up to 50 meV left. The size correction (after Kumagai and Oba) uses a static permittivity of 7.4 to 10.9 by axis. Of three sites it is on the one that is lowest at a charge of 0, by 0.24 and 0.25 eV in PBEsol. Its other charges were started only there, and on another site its levels may differ. Of the four sites that P has, only three were calculated.", "An electron that might trap itself beside it wasn't sought. Only the nearest neighbours are listed, so longer bonds may be left out.", "The remaining notes are on the crystal's structure and ground state.", "The gap in r²SCAN+rVV10 is typically 20 to 30% too narrow, by our tests."], "caution": "Some of these results are doubtful; see the notes after them.", "values": {"host_band_gap_eV": 1.88, "stable_charges": [0], "transition_levels": [], "formation_energy_with_fermi_level_at_valence_band_top_eV": {"0": -0.13}, "formation_energy_with_fermi_level_in_mid_gap_eV": -0.13, "growth_for_these_energies": {"favours_the_defect": "most", "chemical_potentials_from_elements_at_0_K_eV": {"As": -0.04, "P": -0.1}, "in_equilibrium_with": ["solid SiAs₂ from the Materials Project"]}}, "structure": {"cell": {"a": 9.917, "b": 14.535, "c": 3.439}, "sites": [["Si", "4g", 0.093, 0.1505, 0], ["Si", "4h", 0.1895, 0.7661, 0.5], ["P", "4g", 0.1709, 0.2959, 0], ["P", "4g", 0.2277, 0.5529, 0], ["P", "4h", 0.0422, 0.8849, 0.5], ["P", "4h", 0.1109, 0.6145, 0.5]], "relaxed_in": "r²SCAN+rVV10", "starting_structure": "a calculated one from the Materials Project"}, "ground_state": {"method": "r²SCAN+rVV10", "program": "our DFT code", "energy_above_hull_meV_per_atom": 23, "magnetic_order": "none"}, "notes_on_the_results": {"notes": ["Its formation energy is below zero at every Fermi level, so either the crystal takes up this defect in bulk, or a competing phase that would limit it isn't listed.", "Aligned by the mean electrostatic potential, HSE06's valence-band top lies 0.30 eV below r²SCAN+rVV10's, and its conduction-band bottom 0.17 eV above r²SCAN+rVV10's, whose gap is 1.41 eV with the supercell's settings. Unless it is said below, a deep level stays put while those edges move, so its depth changes by that edge's shift.", "The defect is neutral at every Fermi level, with no level in the gap.", "At a charge of 0, it has 2 P at 2.38 Å and 1 Si at 2.46 Å, where P had 2 P at 2.26 Å and 1 Si at 2.34 Å.", "The remaining notes are on the crystal's structure and ground state.", "The crystal lies 23 meV per atom above another structure of this formula, a measured one (COD 8104412) in space group Pa-3, whose strongest bonds, judged by their lengths, form a three-dimensional network."]}, "run_times": {"this_property": ["Our DFT code, r²SCAN single point (24 atoms, 20 k-points): 10 s on 4 vCPUs (AMD EPYC).", "Our DFT code, r²SCAN single point (24 atoms, 84 k-points): 7 s on 16 vCPUs (AMD EPYC).", "Our DFT code, r²SCAN single point with band energies, 2 runs (24 atoms, 20 k-points): 8 s (bands at 24 k-points) and 10 s (bands at 43 k-points) on 16 vCPUs (AMD EPYC).", "Our DFT code, r²SCAN single point with band energies, 2 runs (24 atoms): 11 s (20 k-points, bands at 7 k-points) and 17 s (42 k-points, bands at 4 k-points) on 4 vCPUs.", "Our DFT code, HSE06 single point with band energies (24 atoms, 32 k-points, bands at 4 k-points): 3.3 min on 32 vCPUs (Intel Xeon).", "Our DFT code, r²SCAN DFPT Γ-point phonons, permittivity and Born charges with their ground state (24 atoms, 60 k-points, further k-points of its own for the field's response): 89 s on 16 vCPUs (AMD EPYC).", "pydefect, finite-size charge corrections, 11 runs: 2 s each on 4 vCPUs (AMD EPYC), summing to 22 s.", "Its runs, timed or not, include those on the perfect crystal, and any on an element, but not those behind its hull of competing phases."]}}